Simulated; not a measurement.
{"reaction": "ZrMe4 + H2S → ZrMe3(SH) + CH4", "what": "Exchange of Me in tetramethylzirconium with H2S, in the gas", "ligands": {"Me": "methyl", "SH": "sulfanyl"}, "about": "Each species is calculated as one uncharged molecule in vacuum, in its lowest form found, whatever its form in a real solid, liquid or vapour. Molecules are chosen to fill series, and some have never been made.", "series": ["Exchange of Me in MMe4 with H2S, in the gas", "Exchange of X in ZrX4 with H2S, in the gas", "Exchange of Me in ZrMe4 with a co-reactant, in the gas"], "method": {"program": "The DFT code, in Gaussian basis sets, with all electrons and scalar relativity (X2C).", "structures": "Shapes, conformers and spins were searched with the learned potential OrbMol-v2. The lowest few of each spin were then relaxed in PBE0-D3(BJ), which also gave the harmonic vibrations. That used x2c-TZVPPall on C and H, and the energies' basis on other atoms.", "energies": "Single points on those structures, each with a search for lower electronic states, in x2c-TZVPPall (quadruple zeta from K on) with added diffuse functions, and with no counterpoise correction. Open shells are unrestricted, and so is a singlet where that lowers it. Each species has the spin that is lowest in ωB97M-V, which is the main method. ωB97M(2) is a double hybrid.", "CCSD(T)": "On restricted Hartree–Fock orbitals, in x2c-TZVPPall, plus MP2's change on going to x2c-QZVPPall with added diffuse functions. Hf to Hg instead have cc-pwCVTZ-PP and cc-pwCVQZ-PP, with core potentials. The valence is correlated, with any shells just under it, and the rest is frozen. It isn't extrapolated to a complete basis.", "thermal_terms": "An ideal gas at 1 bar, of rigid rotors with PBE0-D3(BJ)'s unscaled harmonic vibrations. The entropy of modes under about 100 cm⁻¹ is damped by Grimme's formula. Only one conformer counts, so entropies and free energies of floppy molecules are rough. All the methods share these terms, and the spin–orbit shift.", "charges_and_bond_orders": "Intrinsic charges and spin populations come from the DFT code's own form of intrinsic atomic orbitals, and bond orders are Wiberg–Mayer indices in similar orbitals.", "spin_orbit_coupling": "Its shift is that of self-consistent two-component PBE0, in a triple-zeta basis with spin–orbit core potentials on heavy atoms. A light degenerate radical has its first-order lowering instead, and a free F, Cl or Br atom has its hydride's shift plus that lowering (an atom's from the DFT code's built-in PBE atom)."}, "check_against_measurements": "This reaction counts as unchecked, as the check had too few cases like it. On 30 measured exchange enthalpies (nearly all the mean, per ligand, of replacing all of a centre's halides, methyls or hydrides with HF or water), ωB97M-V is off by a mean of 5 kJ/mol (11%), and passes the marks that were set beforehand.", "check_of_the_search": "Of 139 random reactions that were searched again, with 2.5 times the effort and other random starts, 0 of 263 species and 2 of 32 saddles came out over 4 kJ/mol lower. The largest fall in a barrier was 41 kJ/mol (13%). The reaction enthalpies moved by a mean of 0.1 kJ/mol (0.04%). That leaves out 1 whose repeat hadn't ended.", "products_less_reactants": {"enthalpy_at_298_K_kJ_per_mol": {"ωB97M-V": -140.8, "PBE0-D3(BJ)": -144.0, "r²SCAN-D4": -147.1, "ωB97M(2)": -146.5, "CCSD(T)": -144.8}, "agreement": "The 5 values agree on its sign. They span 6 kJ/mol, or 4% of ωB97M-V's.", "its_parts_kJ_per_mol": {"ωB97M-V electronic energy": -151.8, "spin–orbit shift": 0.0, "PBE0-D3(BJ) zero-point energy": 11.4, "heating to 298 K": -0.4}, "PBE0-D3(BJ)_entropy_at_298_K_J_per_mol_K": 10, "ωB97M-V_Gibbs_energy_at_1_bar_kJ_per_mol": {"298 K": -144, "500 K": -145, "700 K": -146}, "D3(BJ)_dispersion's_part_of_PBE0's_value_kJ_per_mol": -1.1}, "barrier": {"path": "One step, in the reactant's spin, in which one molecule of the co-reactant binds to the centre, and passes a hydrogen to the leaving ligand's donor atom. No other mechanism was searched, and one may be faster. Any complex of the two reactants isn't calculated here. Where a Lewis acid meets a base such as NH3 or H2O, the barrier from their complex can be higher by 100 kJ/mol or more.", "search": "It's the lowest found in 16 tries with the learned potential OrbMol-v2, refined in PBE0-D3(BJ). Only the potential's own saddle, which lies close by, was followed downhill to both sides.", "check_against_measurements": "This kind of step is unchecked, as the check had no such case. A check on 9 measured activation energies (of β-hydride elimination from alkyls of B, Al and Ga, and of the decay of SiH4, Si2H6 and GeH4) missed its marks, as only 5 gave a saddle in PBE0. With ωB97M-V added for such saddles, 9 of the same cases give one, and ωB97M-V is off by a mean of 10 kJ/mol (6.3%), and most on Si2H6, whose saddle lies under its products. Its changes between like molecules are 83% off, and too few are clear for a verdict.", "from_the_separate_reactants_to_the_saddle_without_tunnelling": {"enthalpy_at_298_K_kJ_per_mol": {"ωB97M-V": 24.4, "PBE0-D3(BJ)": 9.7, "r²SCAN-D4": 6.4, "ωB97M(2)": 22.4, "CCSD(T)": 20.8}, "agreement": "The 5 values agree on its sign. They span 18 kJ/mol, or 74% of ωB97M-V's.", "its_parts_kJ_per_mol": {"ωB97M-V electronic energy": 24.7, "spin–orbit shift": 0.0, "PBE0-D3(BJ) zero-point energy": 4.7, "heating to 298 K": -5.0}, "PBE0-D3(BJ)_entropy_at_298_K_J_per_mol_K": -140, "ωB97M-V_Gibbs_energy_at_1_bar_kJ_per_mol": {"298 K": 66, "500 K": 94, "700 K": 121}, "D3(BJ)_dispersion's_part_of_PBE0's_value_kJ_per_mol": -14.3}, "saddle_in_PBE0-D3(BJ)": {"imaginary_wavenumber_cm⁻¹": 599, "breaking": [{"bond": "S–H", "length_Å": 1.517, "order": 0.62}, {"bond": "Zr–C", "length_Å": 2.341, "order": 0.58}], "forming": [{"bond": "C–H", "length_Å": 1.617, "order": 0.25}, {"bond": "Zr–S", "length_Å": 2.838, "order": 0.31}], "moving_hydrogen's_intrinsic_charge_e": 0.15, "centre's_intrinsic_charge_e": 1.49, "atoms_Å": "Zr 0.000 0.000 0.000; C 0.113 -0.826 2.052; H -0.853 -1.147 2.458; H 0.780 -1.694 2.071; H 0.523 -0.063 2.724; C 1.817 -0.389 -1.189; H 2.424 0.522 -1.260; H 1.593 -0.719 -2.209; H 2.430 -1.164 -0.714; C -1.915 0.394 -1.288; H -1.992 1.407 -0.869; H -1.485 0.481 -2.294; H -2.938 0.033 -1.402; C 0.159 2.149 0.593; H -0.647 2.486 1.254; H 1.103 2.300 1.133; H 0.172 2.816 -0.278; S -1.244 -2.517 -0.411; H -1.732 -1.126 -0.766; H -0.858 -2.665 -1.689"}}, "rates": {"method": "Transition-state theory for this one path, with no tunnelling or recrossing, for a free precursor molecule in 100 Pa of the co-reactant. It's capped where the step or its reverse would outrun the collisions of hard spheres 5 Å across. Where the two bind by over about 90 kJ/mol, most of the precursor can be held as their complex, and reacts more slowly than this. It's the forward rate alone, in the high-pressure limit, so a small molecule at a reactor's pressure can be far slower, and a surface far faster. The rates aren't checked against measurements, and an error of 10 kJ/mol changes one 8-fold at 300 °C. The methods share their entropies, whose error can be tenfold too, and isn't in the spread.", "200 °C": {"log10_of_the_rate_per_s": {"ωB97M-V": 0.0, "PBE0-D3(BJ)": 1.7, "r²SCAN-D4": 2.0, "ωB97M(2)": 0.3, "CCSD(T)": 0.4}, "spread_across_methods_in_powers_of_ten": 2.0, "in_ωB97M-V": {"set_by": "the saddle", "ΔH_kJ_per_mol": 25, "log10_of_the_prefactor_of_exp(−ΔH/RT)_per_s": 2.8}}, "300 °C": {"log10_of_the_rate_per_s": {"ωB97M-V": 0.6, "PBE0-D3(BJ)": 2.0, "r²SCAN-D4": 2.3, "ωB97M(2)": 0.8, "CCSD(T)": 0.9}, "spread_across_methods_in_powers_of_ten": 1.6, "in_ωB97M-V": {"set_by": "the saddle", "ΔH_kJ_per_mol": 25, "log10_of_the_prefactor_of_exp(−ΔH/RT)_per_s": 2.9}}, "400 °C": {"log10_of_the_rate_per_s": {"ωB97M-V": 1.1, "PBE0-D3(BJ)": 2.2, "r²SCAN-D4": 2.4, "ωB97M(2)": 1.2, "CCSD(T)": 1.3}, "spread_across_methods_in_powers_of_ten": 1.4, "in_ωB97M-V": {"set_by": "the saddle", "ΔH_kJ_per_mol": 26, "log10_of_the_prefactor_of_exp(−ΔH/RT)_per_s": 3.1}}}, "species": [{"species": "ZrMe4", "name": "tetramethylzirconium", "formula": "C4H12Zr", "spin": "singlet", "starts_relaxed": {"by the learned potential": 16, "by DFT, until clearly higher": 1}, "in_PBE0-D3(BJ)": {"bonds_to_the_centre": [{"ligand": "Me", "count": 4, "distances_Å": {"Zr–C": 2.215}, "bond_order": 0.9, "relaxed_force_constant_N_per_m": 182, "ligand's_intrinsic_charge_e": -0.38}], "angles_degrees": {"C–Zr–C": [109, 110]}, "centre's_charge_e": {"intrinsic": 1.52, "Bader": 2.23}, "dipole_moment_D": 0.0, "highest_filled_level_eV": -7.39, "orbital_gap_eV": 6.67, "zero_point_energy_kJ_per_mol": 353.5, "entropy_at_298_K_J_per_mol_K": 427, "strongest_harmonic_infrared_bands_[cm⁻¹,km/mol]": [[437, 32], [543, 327], [1153, 90], [1418, 30], [3094, 78]], "atoms_Å": "Zr 0.000 0.000 0.000; C -0.042 -1.088 1.929; H -1.031 -1.522 2.122; H 0.687 -1.906 1.937; H 0.197 -0.423 2.767; C 1.461 -0.966 -1.355; H 2.272 -0.277 -1.620; H 0.986 -1.292 -2.288; H 1.915 -1.848 -0.888; C -2.013 -0.048 -0.923; H -2.736 -0.559 -0.276; H -2.389 0.966 -1.104; H -1.999 -0.573 -1.885; C 0.600 2.103 0.349; H -0.186 2.799 0.034; H 0.802 2.290 1.411; H 1.509 2.354 -0.210"}}, {"species": "H2S", "name": "hydrogen sulfide", "formula": "H2S", "smiles": "S", "spin": "singlet"}, {"species": "ZrMe3(SH)", "name": "trimethyl(sulfanyl)zirconium", "formula": "C3H10SZr", "spin": "singlet", "starts_relaxed": {"by the learned potential": 24, "by DFT, until clearly higher": 1}, "in_PBE0-D3(BJ)": {"bonds_to_the_centre": [{"ligand": "Me", "count": 3, "distances_Å": {"Zr–C": 2.205}, "bond_order": 0.9, "relaxed_force_constant_N_per_m": 186, "ligand's_intrinsic_charge_e": -0.36}, {"ligand": "SH", "count": 1, "distances_Å": {"Zr–S": 2.456}, "bond_order": 1.03, "relaxed_force_constant_N_per_m": 174, "ligand's_intrinsic_charge_e": -0.34}], "angles_degrees": {"C–Zr–C": [106, 107, 110], "C–Zr–S": [109, 111, 113]}, "centre's_charge_e": {"intrinsic": 1.43, "Bader": 2.21}, "dipole_moment_D": 1.66, "highest_filled_level_eV": -7.37, "orbital_gap_eV": 6.03, "zero_point_energy_kJ_per_mol": 287.3, "entropy_at_298_K_J_per_mol_K": 457, "strongest_harmonic_infrared_bands_[cm⁻¹,km/mol]": [[444, 32], [520, 85], [535, 158], [1155, 56], [1410, 29]], "atoms_Å": "Zr 0.000 0.000 0.000; C -0.129 -1.677 -1.426; H -1.164 -1.830 -1.753; H 0.485 -1.526 -2.321; H 0.210 -2.602 -0.942; C -2.008 0.798 0.432; H -2.769 0.334 -0.207; H -2.059 1.882 0.281; H -2.276 0.592 1.475; C 0.770 -0.806 1.905; H 0.901 -0.019 2.655; H 1.739 -1.300 1.770; H 0.070 -1.546 2.313; S 1.498 1.784 -0.777; H 1.923 0.974 -1.767"}}, {"species": "CH4", "name": "methane", "formula": "CH4", "smiles": "C", "spin": "singlet"}], "run_times": ["search over shapes, conformers and spins, with the learned potential OrbMol-v2, 4 runs (3 to 17 atoms): 17 to 59 s each on 4 vCPUs (AMD EPYC).", "PBE0-D3(BJ) relaxations and vibrations, in the DFT code, 2 runs (15 to 17 atoms): 177 to 185 s each on 8 vCPUs (AMD EPYC).", "single points in four functionals, with PBE0's charges and bond orders, in the DFT code, 3 runs (15 to 20 atoms): 110 to 143 s each on 8 vCPUs (AMD EPYC).", "PBE0-D3(BJ) relaxations and vibrations, in the DFT code, 2 runs (3 to 5 atoms): 7 to 8 s each on 4 vCPUs (AMD EPYC).", "single points in four functionals, with PBE0's charges and bond orders, in the DFT code, 2 runs (3 to 5 atoms): 10 to 14 s each on 4 vCPUs (AMD EPYC).", "PBE0 single points without and with spin–orbit coupling, in the DFT code, 4 runs (3 to 17 atoms): 3 to 15 s each on 4 vCPUs (AMD EPYC).", "CCSD(T) in a triple-zeta basis, and MP2 in a quadruple-zeta one, in the DFT code, 3 runs (15 to 20 atoms): 109 to 372 s each on 16 vCPUs (AMD EPYC).", "CCSD(T) in a triple-zeta basis, and MP2 in a quadruple-zeta one, in the DFT code, 2 runs (3 to 5 atoms): 5 to 7 s each on 4 vCPUs (AMD EPYC).", "search for the saddle point, with the learned potential OrbMol-v2 (20 atoms): 567 s on 4 vCPUs (AMD EPYC).", "PBE0-D3(BJ) saddle search and vibrations, in the DFT code (20 atoms): 141 s on 8 vCPUs (AMD EPYC).", "PBE0 single points without and with spin–orbit coupling, in the DFT code (20 atoms): 15 s on 8 vCPUs (AMD EPYC)."]}